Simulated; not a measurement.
{"property": "core-level binding energies and their shifts (XPS)", "surface": "bare Ru(0001)", "species": "SiI4 (silicon tetraiodide), after a reaction on the surface. It is split into Si (bonded to the surface's Ru) and 4 × I (bonded to the surface's Ru). Within the adsorbate 4 I–Si bonds opened.", "structure_from": "r²SCAN+rVV10 in our DFT code relaxed it, after a search with a learned potential. That search was for the whole adsorbate and met this product on the way, so other products may lie lower, and the barrier to it wasn't calculated. In that functional it lies at -8.75 eV from the clean slab and the free adsorbate.", "series": ["Core levels of the products of the adsorption of the compounds SiX4 on bare Ru(0001), changing the ligands", "Core levels of the products of the adsorption of the compounds MI4 on bare Ru(0001), changing the central atom M", "Core levels of the products of the adsorption of SiI4 on the close-packed faces of bare metals, changing the metal", "Core levels of the products of the adsorption of SiI4 on the metals, nitrides and oxides that meet in selective deposition, changing the surface", "Core levels of the products of the adsorption of SiI4 on Ru(0001), changing how the surface is ended"], "slab": "The slab was cut from the bulk crystal, with 4 atomic layers. The lowest 2 are held at the bulk's places. Here its cell has 64 Ru, Si and 4 I in all, on 1.01 nm², which makes 0.99 of the added species per nm².", "definition": "A binding energy is the energy that takes one electron out of that atom's core shell, with the other electrons relaxed and the nuclei held, as in the main line of an X-ray photoelectron spectrum (XPS). It counts from the Fermi level. For a shift from a gas, the clean face's work function is added. A shift is this line less the other, so that a positive one is a higher binding energy. Its initial-state part is the change in the depth of the shell's Kohn–Sham level without a hole, and its final-state part is the rest, which is negative where the hole is better screened. Satellites, multiplets and vibrations are left out.", "method": "Plane-wave PAW DFT in VASP 6.6.1, in r²SCAN, RPBE and PBEsol, all on that one structure, with a cutoff of 450 eV, real-space projectors, Gaussian smearing of 0.15 eV, a shifted 3×3 mesh, and the Coulomb kernel cut off across the vacuum. The PAW files are Ru, Si_GW and I. Each energy is the difference of two self-consistent total energies, with and without the hole (ΔSCF). The hole is spherical and has no spin, and the rest of the core is frozen. The runs have no spin. The electron goes to the Fermi level. Our own classical correction, for a charge and its mirror image with the calculated dipole, takes out the repulsion of the hole's periodic images. Charges are Bader's, from critic2, and count the hole's own. They're only a rough guide to a shift, since a hole makes its atom's basin swell, and the border between two atoms of one element moves easily. So a species' gain of Bader electrons overstates what the hole draws from the slab, most of all where its atom is bonded to the surface. A bond here is a distance within about 0.4 Å of the sum of two covalent radii.", "scale": "The calculation gives only differences, so each functional is made to match one measured line of each element, which no shift depends on: Si 2p3/2 at 107.1 eV in SiH4 gas (our estimate from the 107.3 eV that Ozaki et al., 2016 give for Si 2p, which we take for the doublet's centre); I 3d5/2 at 627.56 eV in HI gas (as given by Beach, 1985); Ru 3d5/2 at 280 eV from the Fermi level in ruthenium (as given by the X-Ray Data Booklet).", "known_errors": "Our lab check was on faces of metals, clean and with atoms or small molecules. r²SCAN missed 19 measured shifts of the substrate's own top atoms by 0.07 eV on average, or 20% of their mean size (RPBE by 0.06 eV and PBEsol by 0.06 eV), and by 0.1 at most, and had the right sign in 15 of the 15 of 0.2 eV or more. It missed 34 binding energies by 0.20 eV on average, or 0.05% (RPBE by 0.26 eV and PBEsol by 0.27 eV), and by 0.7 at most. In a change of those from one species or surface to another it missed by 0.29 eV, or 23% of the changes' mean size. That met our own marks. It had no case like this one, with such a species on this sort of substrate, so these values' errors may be larger. On the molecules by which we chose the PAW files, r²SCAN's shifts differed on average from those of all-electron PySCF, whose whole core relaxes, by 0.18 eV for Si (7%; 6 molecules; 0.11 eV in the final-state part alone), 0.05 eV for I (1%; 3 molecules; 0.32 eV in the final-state part alone) and 0.34 eV for Ru (5%; 3 molecules; 0.07 eV in the final-state part alone). In tests on Al, Cu or Ru, a line moved by 0.02 eV on average and 0.07 at most with the holes twice as far apart, at the same coverage (6 holes, in PBEsol); by 0.01 eV on average and 0.02 at most with a finer k-mesh (6 holes, in PBEsol); by 0.04 eV on average and 0.14 at most with a cutoff of 600 eV and exact projectors (6 holes, in r²SCAN). At the top of a tall species the holes' distance moved one by 0.11 eV. No thicker slab of a metal was tested. No shift of a surface species from a free molecule was checked against measurements, and such a one also has the error of the face's vacuum level. The lines are for this coverage, and include the field of the species in the other cells. In three PBEsol tests outside metals, a quarter of the coverage moved a line by 0.14 to 0.37 eV, or 14 to 27% of the species' change to the vacuum level. A line also depends on its structure: bonds 0.02 Å shorter moved one molecule's Hf 4f by 0.22 eV.", "substrate": {"about": "Its own lines are of a hole in a supercell of 96 atoms of the bulk crystal, at the slab's calculated lattice. The scales' crystals have lattices of their own, so even a pure metal's line can differ a little from the one that sets its scale.", "binding_energy_eV": {"Ru 3d5/2": {"r²SCAN": 279.99, "RPBE": 280.0, "PBEsol": 279.99}}, "clean_face's_work_function_eV": {"r²SCAN": 5.05, "RPBE": 4.87, "PBEsol": 5.17}, "work_function_with_the_species_in_r²SCAN_eV": 4.25}, "lines": [{"line": "Si 2p3/2", "atom": "Si1", "which_is": "Si, bonded to 3 Ru of the surface", "atoms_like_it_with_itself": 1, "bond_lengths_ang": {"surface Ru": [2.3, 2.32, 2.58]}, "height_over_the_clean_face's_outermost_heavy_atom_ang": 1.8, "binding_energy_eV": {"r²SCAN": 98.46, "RPBE": 98.58, "PBEsol": 98.76}, "shifts": [{"from": "free SiI4's Si bonded to 4 I", "eV": {"r²SCAN": -5.29, "RPBE": -5.06, "PBEsol": -4.77}, "initial-state_part_in_r²SCAN_eV": -2.54, "final-state_part_in_r²SCAN_eV": -2.75}], "in_r²SCAN": {"bader_charge_without_and_with_the_hole_e": [0.53, -0.16], "species'_gain_of_bader_electrons_with_the_hole": 1.65, "correction_for_the_hole's_images_already_included_eV": 0.0}}, {"line": "I 3d5/2", "atom": "I2", "which_is": "I, bonded to 3 Ru of the surface", "atoms_like_it_with_itself": 4, "bond_lengths_ang": {"surface Ru": [2.71, 2.72, 2.76]}, "height_over_the_clean_face's_outermost_heavy_atom_ang": 2.2, "binding_energy_eV": {"r²SCAN": 619.87, "RPBE": 619.94, "PBEsol": 619.95}, "shifts": [{"from": "free SiI4's I bonded to Si", "eV": {"r²SCAN": -1.6, "RPBE": -1.62, "PBEsol": -1.38}, "initial-state_part_in_r²SCAN_eV": 1.09, "final-state_part_in_r²SCAN_eV": -2.69}], "in_r²SCAN": {"bader_charge_without_and_with_the_hole_e": [-0.19, 0.06], "species'_gain_of_bader_electrons_with_the_hole": 0.82, "range_of_the_like_atoms'_initial-state_shifts_from_this_one_eV": [0.0, 0.19], "correction_for_the_hole's_images_already_included_eV": 0.0}}, {"line": "Ru 3d5/2", "atom": "Ru3", "which_is": "surface Ru bonded to 9 Ru, and to Si and I of the species", "atoms_like_it_with_itself": 1, "bond_lengths_ang": {"Ru": "2.63 to 2.78", "species Si": [2.58], "species I": [2.73]}, "height_over_the_clean_face's_outermost_heavy_atom_ang": 0.1, "binding_energy_eV": {"r²SCAN": 279.67, "RPBE": 279.68, "PBEsol": 279.69}, "shifts": [{"from": "the substrate's own line", "eV": {"r²SCAN": -0.33, "RPBE": -0.31, "PBEsol": -0.3}, "initial-state_part_in_r²SCAN_eV": -0.3, "final-state_part_in_r²SCAN_eV": -0.03}], "in_r²SCAN": {"bader_charge_without_and_with_the_hole_e": [-0.06, -0.33], "correction_for_the_hole's_images_already_included_eV": 0.0}}, {"line": "Ru 3d5/2", "atom": "Ru4", "which_is": "surface Ru bonded to 9 Ru, and to Si of the species", "atoms_like_it_with_itself": 2, "bond_lengths_ang": {"Ru": "2.57 to 2.82", "species Si": [2.3]}, "height_over_the_clean_face's_outermost_heavy_atom_ang": 0.0, "binding_energy_eV": {"r²SCAN": 279.53, "RPBE": 279.54, "PBEsol": 279.54}, "shifts": [{"from": "the substrate's own line", "eV": {"r²SCAN": -0.47, "RPBE": -0.45, "PBEsol": -0.45}, "initial-state_part_in_r²SCAN_eV": -0.45, "final-state_part_in_r²SCAN_eV": -0.02}], "in_r²SCAN": {"bader_charge_without_and_with_the_hole_e": [-0.28, -0.53], "range_of_the_like_atoms'_initial-state_shifts_from_this_one_eV": [0.0, 0.09], "correction_for_the_hole's_images_already_included_eV": 0.0}}, {"line": "Ru 3d5/2", "atom": "Ru5", "which_is": "surface Ru bonded to 9 Ru, and to I of the species", "atoms_like_it_with_itself": 11, "bond_lengths_ang": {"Ru": "2.57 to 2.74", "species I": [2.76]}, "height_over_the_clean_face's_outermost_heavy_atom_ang": 0.0, "binding_energy_eV": {"r²SCAN": 279.71, "RPBE": 279.73, "PBEsol": 279.75}, "shifts": [{"from": "the substrate's own line", "eV": {"r²SCAN": -0.28, "RPBE": -0.27, "PBEsol": -0.25}, "initial-state_part_in_r²SCAN_eV": -0.25, "final-state_part_in_r²SCAN_eV": -0.03}], "in_r²SCAN": {"bader_charge_without_and_with_the_hole_e": [0.02, -0.26], "range_of_the_like_atoms'_initial-state_shifts_from_this_one_eV": [-0.07, 0.04], "correction_for_the_hole's_images_already_included_eV": 0.0}}], "agreement_of_the_functionals": {"shifts_whose_sign_they_agree_on": 5, "shifts_whose_sign_they_disagree_on": 0, "their_mean_span": "0.16 eV, or 10% of the shifts' mean size"}, "clean_face's_top_atoms'_binding_energies_in_r²SCAN_eV": ["Ru bonded to 9 Ru, 0.0 Å deep: 279.65", "Ru bonded to 12 Ru, 2.0 Å deep: 280.16"], "structure": {"about": "In Å, with z along the outward normal. The atoms with lines are numbered, and the rest of the species and the slab's nearest atoms follow.", "cell_ang": [[10.788, 0.0, 0.0], [-5.394, 9.343, 0.0], [0.0, 0.0, 19.0]], "atoms": ["Si1 0.00 0.00 0.00", "I2 -5.11 -4.81 0.47", "Ru3 1.71 -0.97 -1.67", "Ru4 -1.07 -1.00 -1.77", "Ru5 -2.34 -3.28 -1.79", "I 7.06 0.66 0.47", "I 3.20 -0.24 0.49", "I -0.99 -4.11 0.46", "Ru 0.34 1.45 -1.78", "Ru -3.71 -2.51 -3.83", "Ru -2.35 -0.18 -3.84", "Ru -2.36 -4.85 -3.83", "Ru -1.00 -2.52 -3.86", "Ru 0.34 -0.18 -3.82", "Ru 1.68 -2.50 -3.81", "Ru 7.09 -0.95 -1.77", "Ru 3.02 -0.17 -3.82", "Ru 4.38 -0.97 -1.80", "Ru 3.02 -3.30 -1.81", "Ru 0.35 -3.32 -1.78", "Ru 3.04 1.38 -1.76", "Ru -1.01 -5.63 -1.78", "Ru -5.06 -3.30 -1.78", "Ru -6.41 -5.62 -1.77", "Ru 5.75 1.39 -1.80", "Ru 8.43 1.39 -1.78", "Ru -3.73 -5.64 -1.77"]}, "run_times": ["the ground state of a slab in VASP, in PBEsol and then RPBE and then r²SCAN (69 atoms): 924 s on 16 vCPUs (AMD EPYC).", "a core hole of a slab in VASP, in PBEsol and then RPBE and then r²SCAN, 5 runs (69 atoms): 1,020 to 1,631 s each on 16 vCPUs (AMD EPYC, Intel Xeon)."]}